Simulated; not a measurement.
{"formula": "Ag2PbGaF8", "space_group": "P2/m", "property": "refractive index and optical absorption", "method": {"name": "r²SCAN by independent particles, moved to HSE06's gap, without excitons, local fields, phonons or spin–orbit coupling", "program": "dft", "known_error": "We have no test on magnets, and in our tests on 54 other crystals with direct gaps over 1.2 eV, it missed the refractive index measured below the gap by 3% on average."}, "notes": ["In a magnet one shift for all transitions is crude, and those within an ion's own shell, which colour many such crystals, are missing. If p, d or f levels of Pb form a band edge, spin–orbit coupling mixes them, which can brighten a weak or forbidden transition, though not one that parity forbids, and can shrink the spread between polarisations.", "The onsets share the error of HSE06's gap. We have no test on such magnets, and in our tests on 44 magnetic insulators of 3d metals HSE06 missed the measured gap by 0.7 eV on average.", "The remaining notes are on the crystal's structure and ground state.", "r²SCAN can choose the wrong magnetic order, or give one to a crystal that really has none."], "caution": "Some of these results are doubtful; see the notes after them.", "structure": {"cell": {"a": 4.644, "b": 7.071, "c": 5.306, "beta": 96.22}, "sites": [["Ag", "2i", 0, 0.2612, 0], ["Pb", "1g", 0.5, 0, 0.5], ["Ga", "1h", 0.5, 0.5, 0.5], ["F", "2m", 0.031, 0, 0.2396], ["F", "2n", 0.1447, 0.5, 0.2766], ["F", "4o", 0.3807, 0.3028, 0.7077]], "relaxed_in": "r²SCAN", "starting_structure": "a calculated one from the Alexandria database"}, "values": {"refractive_index_at_long_wavelengths": 2.26, "electronic_permittivity": 5.11, "refractive_index_at_589_nm": 1.54, "refractive_index_at_589_nm_by_polarisation": {"along b": 1.05, "at 18° from a": 1.66, "at 24° from c": 1.8}, "birefringence_at_long_wavelengths": 1.394, "birefringence_at_589_nm": 0.741, "abbe_number": null, "onset_of_direct_absorption_at_1_per_μm_eV": 1.03, "onset_above_band_gap_eV": 0.04, "onset_of_direct_absorption_at_10_per_μm_eV": 1.03, "direct_absorption_at_589_nm_per_μm": 0.91, "efficiency_of_an_ideal_solar_cell_0.5_μm_thick_by_direct_absorption_percent": 24.3}, "ground_state": {"method": "r²SCAN", "program": "dft", "energy_above_hull_meV_per_atom": 55, "magnetic_order": "antiferromagnetic", "kind_of_order_is_decided_in_this_method": false}, "notes_on_the_results": {"notes": ["Every transition is moved up by 0.49 eV, which makes the least direct gap 1.03 eV, as in HSE06. The band gap in HSE06 is 0.99 eV, and without phonons nothing is absorbed between the two.", "The transition across r²SCAN's least direct gap is weak: its Kane energy 2|p|²/m is 0.08 eV, as a mean over polarisations. No transition at that point up to 3.0 eV higher has a mean Kane energy of 1 eV. But absorption is strong just above that gap, so the transition across the least direct gap doesn't describe the edge.", "Some polarisation reaches 1 per μm at 1.03 eV, and at 1.35 eV all of them do, a spread of 0.32 eV. The first polarisation lies along b and the last at 47° from a, 90° apart.", "Up to 8 eV, the mean ε₂, smoothed by 0.1 eV, has peaks of 1.1 at 3.5 eV, 0.81 at 4.5 eV and 1.6 at 5.8 eV.", "Light of 589 nm lies above the direct gap, so the index there is the real part of a complex one, which we haven't tested and which can change fast with the wavelength. The mean index rises by 0.1993 from 656 to 486 nm, for an Abbe number of 2.7, which doesn't count, since the crystal absorbs at or near those wavelengths.", "Sunlight (AM1.5G) offers 48.6 mA/cm² above the band gap of 0.99 eV, of which a film 500 nm thick on a mirror, with no reflection at its front, absorbs 37.8. With only the radiative loss of a perfect absorber with that gap, a film's efficiency would be 24.3%.", "The remaining notes are on the crystal's structure and ground state.", "The magnetic order is undecided, since the lowest states are too close to rank with confidence.", "The gap depends on the order: in r²SCAN and on the same k-points, another state, with a net moment of 1.0 μB per formula unit, has a gap that is 0.25 eV narrower.", "Without a U, the gap in r²SCAN of a compound with moments on an open d shell can be several times too narrow."]}, "run_times": {"this_property": ["HSE06 single point with band energies, 2 runs (24 atoms, 24 k-points, bands at 3 k-points, spin-polarised): 72 to 76 s each on 16 vCPUs (Intel Xeon).", "PBEsol+U single point, 2 runs (24 atoms, 9 k-points, spin-polarised): 11 to 12 s each on 4 vCPUs (Intel Xeon).", "PBEsol+U search for the lowest filling of the orbitals (24 atoms, 9 k-points, spin-polarised, light settings): 28 s on 4 vCPUs (Intel Xeon).", "r²SCAN single point with independent-particle optics (24 atoms, 128 k-points, 195 bands, k·p interpolation between the k-points, spin-polarised): 94 s on 16 vCPUs (Intel Xeon).", "r²SCAN single point with independent-particle optics (24 atoms, 128 k-points, 1 k-point for the optics, 32 empty bands, spin-polarised): 28 s on 16 vCPUs (Intel Xeon).", "Together these used 75 vCPU-minutes."]}}